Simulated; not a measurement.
{"formula": "CaMg8Ag4", "space_group": "I4/mmm", "property": "orbital make-up of the electronic states", "method": {"name": "r²SCAN, with Löwdin's projections of the states", "program": "our DFT code", "known_error": "In our tests on 61 crystals, our DFT code and VASP agreed within 0.05 eV on a centre and 1 point on a share nine times in ten, but another choice of orbitals often changes a share by 10 to 60% of itself, and typically moves a centre by 0.1 eV, or by 0.3 for an early metal's d and 0.7 for a metal's p."}, "notes": ["Our DFT code projects the states on free atoms' orbitals, made orthogonal by Löwdin's method, and our own script averages over energy, so counts and shares are approximate.", "A shell's centre is the mean energy of the middle 80% of its filled states, over all its element's atoms, and its marks are the means around their 10% and 90% points. Its count includes its share of the bonds, so a formally empty shell has one too.", "Energies are from the Fermi level, and states are counted down to −12 eV. A shell may have gaps between its marks, so its centre is a mean and needn't be a level. Weight in a distant band can pull a mark far out, and the centre too.", "Densities of states are of both spins, and are converged to about 5%, except beside narrow peaks and in dips. Those at the Fermi level are averaged over about 0.1 eV, so beside a steep edge they take in its tail.", "The empty d shell of Ca is projected on for the shares, and not for the counts.", "The d shell of Ca is wide enough to take in part of the neighbours' states, so its weight at the Fermi level can be too high."], "caution": "Some of these results are doubtful; see the notes after them.", "structure": {"cell": {"a": 9.82, "c": 5.667}, "sites": [["Ca", "2a", 0, 0, 0], ["Mg", "8i", 0.3442, 0, 0], ["Mg", "8j", 0.2824, 0.5, 0], ["Ag", "8f", 0.25, 0.25, 0.25]], "relaxed_in": "r²SCAN", "starting_structure": "a calculated one from the Alexandria database"}, "values": {"filled_shells": {"Ag 4d": {"electrons_per_atom": 9.9, "centre_eV": -5.29, "lower_mark_eV": -6.0, "upper_mark_eV": -4.5}}, "states_at_the_fermi_level_per_eV_per_atom": 0.42, "mean_states_per_eV_per_atom_in_ranges_from_the_fermi_level": {"−1.5 to 0 eV": 0.38, "−0.3 to 0 eV": 0.4, "0 to 0.3 eV": 0.42, "0 to 1.5 eV": 0.35}, "shares_at_the_fermi_level_percent": {"Ca 3d": 17, "Ag 4d": 3, "the rest": 80}, "states_at_the_fermi_level_per_eV_per_atom_of_its_element": {"Ca 3d": 0.94, "Ag 4d": 0.037}}, "ground_state": {"method": "r²SCAN", "program": "our DFT code", "energy_above_hull_meV_per_atom": 11, "magnetic_order": "none"}, "notes_on_the_results": {"notes": ["Within 1.5 eV of the Fermi level the density of states, per eV and atom and averaged over about 0.1 eV, is highest (0.47) at +0.30 eV. Within 1.5 eV of the Fermi level it is lowest (0.27) at the upper end of that range.", "The rest of the states lies in shells that aren't named, such as most elements' outer s, or in no orbital, as between the atoms. At the Fermi level it is so large that the named shells are a poor description. Most metals' empty p shells aren't projected on, so their neighbours' counts and shares take in part of that weight."]}, "run_times": {"this_property": ["Our DFT code, r²SCAN single point with density of states, 2 runs (13 atoms, 7×7×7 k-mesh, 14×14×14 k-mesh for the density of states): 21 to 43 s each on 16 vCPUs (AMD EPYC).", "Of these, the runs added for the analysis of the shells (methods run: r²SCAN) used 5.6 vCPU-minutes.", "Of these, the runs added for the analysis of the Fermi level (methods run: r²SCAN) used 11 vCPU-minutes.", "A calculation may also rest on runs that weren't added for it."]}}